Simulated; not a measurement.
{"formula": "C6H12O12·2H2O", "space_group": "P-1", "property": "band gap", "method": {"name": "HSE06, without phonons or spin–orbit coupling, but for the values that name the coupling", "program": "dft", "known_error": "In our tests on crystals of molecules or rare-gas atoms, HSE06's gap was 2 to 4.6 eV narrower than our G₀W₀'s and 3.8 narrower than one measured band gap, though 0.3 above one edge of absorption."}, "notes": ["Coordinates of k are in the reciprocal axes of the conventional cell."], "structure": {"cell": {"a": 6.104, "b": 6.85, "c": 7.21, "alpha": 100.69, "beta": 100.41, "gamma": 114.72}, "sites": [["C", "2i", 0.1275, 0.0903, 0.3487], ["C", "2i", 0.1631, 0.0426, 0.6993], ["C", "2i", 0.2503, 0.2082, 0.5735], ["H", "2i", 0.2292, 0.749, 0.8653], ["H", "2i", 0.1593, 0.7715, 0.5471], ["H", "2i", 0.1828, 0.1971, 0.1188], ["H", "2i", 0.2007, 0.4245, 0.7591], ["H", "2i", 0.1821, 0.7053, 0.0621], ["H", "2i", 0.3976, 1.0132, 0.331], ["H", "2i", 0.4483, 0.2304, 0.938], ["H", "2i", 0.4052, 0.5454, 0.3604], ["O", "2i", 0.1822, 0.3783, 0.6179], ["O", "2i", 0.1903, 0.2608, 0.2549], ["O", "2i", 0.2129, 0.9395, 0.2832], ["O", "2i", 0.2515, 0.6665, 0.9585], ["O", "2i", 0.2599, 0.1661, 0.8965], ["O", "2i", 0.2632, 0.8895, 0.6718], ["O", "2i", 0.4891, 0.7089, 0.3835]], "relaxed_in": "r²SCAN+rVV10", "starting_structure": "a measured one from the Crystallography Open Database"}, "values": {"band_gap_eV": 6.85, "gap_type": "indirect", "valence_top_at": "zone-boundary point k = (0.5, −0.5, 0)", "conduction_bottom_at": "Γ", "least_direct_gap_eV": 7.15, "least_direct_gap_at": "Γ", "band_gap_with_spin_orbit_eV": 6.85}, "ground_state": {"method": "r²SCAN+rVV10", "program": "dft", "energy_above_hull_meV_per_atom": 124, "band_gap_eV": 5.53, "magnetic_order": "none"}, "notes_on_the_results": {"notes": ["Spin–orbit coupling doesn't change the gap in r²SCAN on this structure, and so is taken not to change HSE06's."]}, "run_times": {"this_property": ["HSE06 single point with band energies (36 atoms, 3×3×3 k-mesh, bands at 6 k-points): 9 s on 16 vCPUs (AMD EPYC).", "r²SCAN single point, 2 runs (36 atoms): 4 s (48 k-points) and 10 s (180 k-points) on 16 vCPUs (AMD EPYC).", "r²SCAN single point with band energies, 3 runs (36 atoms, 48 k-points): from 7 s (bands at 29 k-points) to 8 s (bands at 154 k-points) on 16 vCPUs (AMD EPYC), summing to 22 s.", "r²SCAN+SOC single point with band energies (36 atoms, 48 k-points, with a search for the band edges over many further k-points): 8 s on 16 vCPUs (AMD EPYC).", "Together these used 14 vCPU-minutes.", "Of these, the runs added for a study of the band edges with spin–orbit coupling (methods run: r²SCAN, r²SCAN+SOC) used 12 vCPU-minutes.", "A calculation may also rest on runs that weren't added for it."]}}